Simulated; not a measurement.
{"formula": "CdBeS2", "space_group": "I-42d", "property": "point defect", "of": {"defect": "interstitial S"}, "method": {"name": "HSE06 supercell at one k-point, with the atoms held where r²SCAN left them after a search in PBEsol, and corrected for its size", "program": "VASP 6.6.1, with our DFT code for the band gap and the permittivities, and pydefect 0.10.1 for the correction"}, "notes": ["Charges from +2 to −2 were calculated, in a supercell of 48 atoms whose images lie 10.0 Å apart. There, at one mean-value k-point, away from Γ, VASP relaxed 17 defect structures with PBEsol, and then, with r²SCAN, the best at each charge that the defect held. A relaxation stops, often at its first step in the second functional, once it is predicted to gain under 4 meV more in the first or 8 meV in the second, and that gain is counted. One that runs out of steps may have up to 50 meV left. The size correction (after Kumagai and Oba) uses a static permittivity of 8.9 to 9.0 by axis.", "VASP then ran HSE06 on six of the defect's structures and on the perfect cell, with the atoms held. Those are the states that were stable in r²SCAN or might become so, and the hybrid hasn't tested any other charge. The valence-band top is the perfect cell's highest level, moved by r²SCAN's step from its k-point to the true top, and the gap of 3.5 eV is HSE06's by our DFT code.", "Each charge's spin was chosen at a k-point that splits degenerate levels, and in PBEsol unless another came close there, so a higher one may be the true one. Only its likeliest places were calculated, so a lower one may have been missed. Only the nearest neighbours are listed, so longer bonds may be left out.", "The remaining notes are on the crystal's structure and ground state.", "The gap in r²SCAN is typically 20 to 30% too narrow, by our tests."], "caution": "Some of these results are doubtful; see the notes after them.", "structure": {"cell": {"a": 5.47, "c": 10.183}, "sites": [["Cd", "4a", 0, 0, 0], ["Be", "4b", 0, 0, 0.5], ["S", "8d", 0.3137, 0.25, 0.125]], "relaxed_in": "r²SCAN", "starting_structure": "a calculated one from the Alexandria database"}, "values": {"host_band_gap_eV": 3.52, "stable_charges": [2, 1, 0, -2], "transition_levels": [{"charges": "+2/+1", "above_valence_band_eV": 0.37, "below_conduction_band_eV": 3.16}, {"charges": "+1/0", "above_valence_band_eV": 0.61, "below_conduction_band_eV": 2.91}, {"charges": "0/-2", "above_valence_band_eV": 3.2, "below_conduction_band_eV": 0.32}]}, "ground_state": {"method": "r²SCAN", "program": "our DFT code", "energy_above_hull_meV_per_atom": 36, "magnetic_order": "none"}, "notes_on_the_results": {"notes": ["As the Fermi level rises through the gap, the defect's charge goes from +2 to +1, then 0, then −2. (+2/+1) lies 0.37 eV above the valence-band top and 3.16 eV below the conduction-band bottom. (+1/0) lies 0.61 eV above the valence-band top and 2.91 eV below the conduction-band bottom. (0/−2) lies 3.20 eV above the valence-band top and 0.32 eV below the conduction-band bottom. It takes more than one electron at once (negative U), and there the charge −1 lies 0.88 eV higher.", "Counting from the valence-band top, the study from r²SCAN's energies, in the same gap, has (+2/+1) at 0.30 eV; (+1/0) at 0.74 eV; (0/−2) at 3.18 eV.", "At a charge of −2, it has 2 Be at 2.07 to 2.13 Å and 2 Cd at 2.40 to 2.56 Å, and one S atom has moved 1.1 Å away from it. At a charge of 0, it has 1 Be at 1.97 Å, 1 S at 2.05 Å and 1 Cd at 2.88 Å, and one S atom has moved 0.9 Å away from it. At a charge of +1, with one unpaired electron and 65% of the atoms' spin on two S, it has 1 S at 2.00 Å and 1 Be at 2.02 Å, and one S atom has moved 1.0 Å away from it. At a charge of +2, it has 1 Be at 2.00 Å and 2 S at 2.08 to 2.13 Å, and one Be atom has moved 0.8 Å away from it.", "HSE06 often makes so wide a gap too narrow, by a few tenths of an eV or, in the widest, by over 2 eV, so levels may lie further from one edge or both than is given, and one just inside the true gap may be missed."], "on_the_method": {"known_error": "This sort of defect wasn't checked systematically, but donors' levels deeper than 0.1 eV were 0.3 eV from measured ones on average, and anion vacancies' 0.5 eV."}}, "run_times": {"this_property": ["Our DFT code, r²SCAN single point (8 atoms, 75 k-points): 7 s on 4 vCPUs (Intel Xeon).", "Our DFT code, HSE06 single point (8 atoms, 75 k-points): 28 s on 16 vCPUs (Intel Xeon).", "Our DFT code, r²SCAN single point with band energies (8 atoms, 147 k-points, bands at 4 k-points): 8 s on 4 vCPUs (Intel Xeon).", "Our DFT code, r²SCAN DFPT Γ-point phonons, permittivity and Born charges with their ground state (8 atoms, 5×5×5 k-mesh, further k-points of its own for the field's response): 19 s on 16 vCPUs (AMD EPYC).", "pydefect, finite-size charge corrections, 29 runs: 2 to 4 s each on 4 vCPUs (Intel Xeon), summing to 67 s.", "Its runs, timed or not, include those on the perfect crystal, and the semilocal search for the defect's structures."]}}